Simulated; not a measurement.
{"formula": "Sr5Ir2Zn5", "space_group": "C2/m", "property": "optical response and colour of a metal", "method": {"name": "r²SCAN", "program": "dft", "known_error": "In our tests on 21 metals, its reflectance near 633 nm missed the measured one by 4 percentage points in the median, but by 19 to 28 in copper, TiN and AuAl₂, and in an earlier test by 38 in VN."}, "notes": ["The spectrum is that of independent particles, without local fields or spin–orbit coupling. The free electrons' damping isn't calculated, but taken as 0.1 eV. The transitions between bands are smeared by 0.1 eV, and their lifetimes, which would smooth peaks and dips, are left out.", "A reflectance is a flat surface's at normal incidence, and the colour is that of its mirror reflection in daylight. They and ε are means over polarisations. The film is free-standing and has that mean ε, and the sunlight is AM1.5G. The sphere is far smaller than the wavelength, and a value for a range is a mean over photon energy. The dip is the lowest clear local minimum from 390 to 750 nm, and its place is only rough.", "The lowest plasmon is taken as the first energy at which ε₁ rises through zero with an ε₂ under 2, or under 5 if that zero is sharp. The strongest peak of energy loss can lie far higher. Over 8 eV ε₁ often grazes zero, so the plasmon can be many eV wide, and another zero could have counted. Its energy hasn't been tested against measurement."], "structure": {"cell": {"a": 16.307, "b": 4.281, "c": 12.063, "beta": 129.36}, "sites": [["Sr", "2a", 0, 0, 0], ["Sr", "4i", 0.3033, 0, 0.4229], ["Sr", "4i", 0.3847, 0, 0.1844], ["Ir", "4i", 0.3879, 0, 0.7415], ["Zn", "2c", 0, 0, 0.5], ["Zn", "4i", 0.0688, 0, 0.3177], ["Zn", "4i", 0.2928, 0, 0.8381]], "relaxed_in": "r²SCAN", "starting_structure": "a calculated one from the Alexandria database"}, "values": {"unscreened_plasma_energy_of_free_electrons_eV": 2.82, "least_unscreened_plasma_energy_over_polarisations_eV": 2.18, "polarisation_of_plasmon_and_onset": "in the direction in which the crystal conducts best", "lowest_plasmon_eV": 11.01, "interband_onset_eV": null, "reflectance_percent": {"450 nm": 46, "550 nm": 48, "633 nm": 49, "650 nm": 49}, "permittivity_at_633_nm": {"ε1": -2.4, "ε2": 12}, "dip_in_reflectance": {"wavelength_nm": 480, "reflectance_percent": 45}, "interband_ε2": {"0.5 eV": 68, "0.75 eV": 40, "1 eV": 31, "1.25 eV": 19, "1.5 eV": 16, "2 eV": 12, "3 eV": 9.8, "5 eV": 2.8}, "plasmonic_quality_−ε1/ε2_at_633_nm": 0.21, "colour_CIELAB": {"L*": 75, "a*": 1, "b*": 2, "C*": 2}, "sunlight_absorbed_by_an_opaque_piece_percent": 43, "daylight_through_a_10_nm_film_percent": 38, "width_of_hyperbolic_range_eV": 0.0, "absorption_of_a_small_sphere_in_water_um2_per_um3": {"400 to 700 nm": 23, "700 to 1350 nm": 8.8}, "mean_interband_ε2_from_800_to_2500_nm": 32}, "ground_state": {"method": "r²SCAN", "program": "dft", "energy_above_hull_meV_per_atom": 48, "magnetic_order": "none"}, "notes_on_the_results": {"notes": ["The free electrons' plasma energy is 2.82 eV (3.2 nearly perpendicular to the bc plane, 2.9 along b and 2.2 at 9° from c). The plasmon is given for light polarised in the direction in which the crystal conducts best. That polarisation's ε₁ first rises through zero at 1.66 eV, but with an ε₂ of 6.7 that is too damped to count as a plasmon. The lowest zero that is sharp, or has little loss, is the plasmon at 11.01 eV.", "For light polarised in the direction in which the crystal conducts best, the ε₂ of the transitions between bands is already over 1 at 0.3 eV, the lowest energy that is looked at, so no onset is given. A clear window, in which it stays under 1 just above the plasmon, is looked for only where the plasmon lies under 5 eV.", "At 633 nm, by axis, ε is −5.7 + 12i at 22° from c, −4.2 + 14i along b and 2.6 + 8.8i at 61° from a. Depending on the polarisation, the reflectance runs from 35 to 57%, a contrast of 22 points.", "The absorption of a small sphere of it in water has no strong, clear peak between 0.5 and 5 eV, but rises to 133 μm² per μm³ by 5 eV. The sphere's plasmon needs ε₁ near −3.5 and a small ε₂.", "From 5.19 eV to 8 eV, the highest that is looked at, ε₁ is negative for one polarisation and positive for another, and that is the widest of several such stretches. But to count as hyperbolic it has to be larger in size than ε₂ in both, and no such range is 0.05 eV wide. Within that stretch it comes nearest at 6.00 eV, where ε is −0.89 + 1.6i at 16° from c and 0.67 + 2.9i at 56° from a."]}, "run_times": {"this_property": ["r²SCAN single point with independent-particle optics (12 atoms, 180 k-points, 90-point k-mesh for the optics, 198 bands, k·p interpolation between the k-points): 57 s on 16 vCPUs (AMD EPYC)."]}}